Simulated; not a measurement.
{"formula": "CaTiO3", "space_group": "Pm-3m", "property": "Raman spectrum", "method": {"name": "harmonic modes at Γ, from force constants and Born charges by perturbation theory in r²SCAN", "program": "The DFT code, with our own scripts for the modes and their symmetries", "known_error": "In our tests on 40 insulators, half of 110 measured Raman lines were met within 1.4%, and nine in ten within 7%; none of those crystals had an imaginary mode at Γ."}, "notes": ["The remaining notes are on the crystal's structure and ground state.", "The gap in r²SCAN is typically 20 to 30% too narrow, by our tests."], "caution": "Some of these results are doubtful; see the notes after them.", "structure": {"cell": {"a": 3.852}, "sites": [["Ca", "1a", 0, 0, 0], ["Ti", "1b", 0.5, 0.5, 0.5], ["O", "3c", 0, 0.5, 0.5]], "relaxed_in": "r²SCAN", "starting_structure": "a calculated one from the Materials Project"}, "values": {"lines_allowed_by_symmetry": 0, "strongest_line_cm-1": null, "strongest_line_percent_of_area": null, "strongest_line_efficiency_1e-9_per_cm_per_sr": null, "total_efficiency_1e-9_per_cm_per_sr": null, "lines": [], "optical_modes_by_where_symmetry_allows_them": {"infrared": "3T1u", "neither Raman nor infrared": "T2u"}, "mean_electronic_permittivity": 5.58}, "measured": ["Measured on CaTiO3 (Pnma): electronic permittivity 5.7 (single crystal, infrared reflectivity fit)."], "ground_state": {"method": "r²SCAN", "program": "dft", "energy_above_hull_meV_per_atom": 66, "magnetic_order": "none"}, "notes_on_the_results": {"notes": ["There is no first-order Raman line. Weaker scattering by pairs of phonons isn't calculated.", "No strongest line or area counts as a value, since the structure is unstable as calculated.", "An imaginary frequency means that in r²SCAN the crystal would distort along that vibration. Moving the atoms along the vibration at 131i cm⁻¹ would lower the space group to P4mm, R3m or Amm2, or further, depending on how its components are combined.", "An imaginary mode, T1u at 131i cm⁻¹, isn't Raman-active, and so isn't among the lines.", "Its harmonic spectrum, by frozen waves, has a mode of 208i cm⁻¹ at R, so the crystal may distort at 0 K, and all of this is for the undistorted structure.", "The remaining notes are on the crystal's structure and ground state.", "The crystal lies 66 meV per atom above another structure of this formula, a measured one (COD 1567488) in space group Pnma."]}, "run_times": {"this_property": ["r²SCAN DFPT Γ-point phonons, permittivity and Born charges with their ground state (5 atoms, 256 k-points, further k-points of its own for the field's response): 14 s on 4 vCPUs (AMD EPYC)."]}}